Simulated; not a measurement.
{"material": "rutile TiO₂, as a (001) film at +0.5% biaxial strain", "wanted": "its permittivity, soft modes and gap, as a capacitor's dielectric", "series": ["rutile TiO₂, as a (hkl) film at +0.5% biaxial strain: the film's plane changes", "rutile TiO₂, as a (001) film under biaxial strain: the strain changes"], "method": "Plane-wave PAW DFT in VASP 6.6.1 (a patched build, r10), at 0 K and without spin, in a neutral periodic cell, Ti₈O₁₆. It has a cutoff of 600 eV, mostly the GW potentials, a correction for Pulay stress, and 16 k-points, moved a quarter of a step off Γ. The learned potential PET-MAD searched for distortions from 33 shaken starts, and PBEsol relaxed its lowest minimum. Each functional relaxed the atoms and the lattice itself, and went on downhill wherever a vibration at Γ was unstable, alone or with a strain, whose stiffness was taken from the learned potential. So only distortions with this cell's period were tried. The film is a bulk cell with no surfaces, which can stretch and shear out of its plane. Its strain is counted from the stress-free cell's lattice in the same functional, made tetragonal at its own volume, and is positive in tension. Force constants are by central differences: along all 69 directions in PBEsol, and along the soft and polar ones (18 in r²SCAN+rVV10 and 15 in the LDA) in the others, with PBEsol's between the rest. Optical permittivities and Born charges are by perturbation theory, which VASP doesn't have for meta-GGAs. So each permittivity that is labelled r²SCAN+rVV10 has that functional's structure and forces, but PBEsol's optical part and Born charges on that structure. For fields of 1 MV/cm, the atoms are relaxed at fixed strain under the field's forces on their zero-field Born charges, with the symmetry that the field leaves. Gaps are on a finer mesh through Γ. A hybrid's is for the r²SCAN+rVV10 structure, as PBEsol's gap there plus the hybrid's change from it on a coarse mesh. The dielectric-dependent hybrid is PBE0 with its share of exact exchange set to 1 over PBEsol's mean optical permittivity there.", "definitions": "Permittivities are relative and at fixed strain, for one domain with classical ions at 0 K, and have no part from moving walls, hopping defects or carriers. a, b and c are the conventional axes of the ideal rutile structure, as this cell deforms them. Where it shears them, values along a, b and c are along the three perpendicular directions that lie nearest to them. A mean is a third of the trace. A numerical range is for every force constant being 0.1 eV/Å² stiffer or softer, and a permittivity is given as over a value where a direction that carries a dipole is too flat to resolve. The permittivity between two fields is the change in electric displacement over the change in field, each applied to the relaxed cell. An axis's soft mode is the lowest transverse vibration that gives at least a tenth of the ions' permittivity along it, or else the one that gives most. Where several give about a tenth, a slight change in the forces can change which that is. Even with no strain, a film's plane can split equal vibrations, and so their share. A negative frequency is an imaginary one. A polar distortion is one that allows a polarisation which the ions on their ideal sites wouldn't, and may be only a dopant's off-centring. Shifts are from the nearest ideal sites, less the anions' mean shift. Their polarisation has no part from the electrons, and includes that of the atoms that move around a dopant or vacancy, which isn't ferroelectricity. Space groups hold within 0.012 Å, and coordinations are Hoppe's effective ones. A cell's framework is the bonds of the cations on Ti's sites, up to 1.3 times each one's mean length. The cell counts as its phase while it keeps most of the ideal framework's bonds, gains few others, and keeps roughly its shape, so it may be tilted, distorted, or rebuilt around a dopant.", "known_errors": ["Against measurements, where the first method is judged by marks that were set beforehand. In these checks alone, a cell with any polar distortion counts as having a 1/ε of 0, since none of the measured crystals is ferroelectric.", "1/ε of rutile, anatase, SnO₂ and GeO₂ at room temperature, in r²SCAN+rVV10, PBEsol and the LDA: 7 values are off by a mean 27%, 31% and 21%, or with signs −23%, −31% and −19% (mark 20%). That misses.", "1/ε of rutile, titanates and BaZrO₃ under 50 K, in r²SCAN+rVV10, PBEsol and the LDA: 6 values are off by a mean 32%, 49% and 31%, or with signs −27%, −49% and −2.7% (mark 20%). That misses.", "1/ε between undoped oxides or their axes, in r²SCAN+rVV10, PBEsol and the LDA: 20 changes are off by 23%, 24% and 26% of their mean size (mark 50%); the sign is right in 20, 20 and 20 of 20 (mark 80%). That passes. Scored again afterwards, with each polar cell's own permittivity: 20 changes are off by 24%, 26% and 26% of their mean size; the sign is right in 20, 19 and 20 of 20.", "Anatase's soft mode under strain, with no measurement on strained rutile, in r²SCAN+rVV10, PBEsol and the LDA: 3 changes are off by 113%, 121% and 62% of their mean size (mark 50%); the sign is right in 3, 3 and 3 of 3 (mark 100%). That misses.", "SrTiO₃'s permittivity between ±1 MV/cm at room temperature, from a fit that is probably extrapolated, and which of two directions in rutile a field lowers more, in r²SCAN+rVV10, PBEsol and the LDA: 1 value is off by 39%, 54% and 17%, or with signs 39%, 54% and 17% (mark 30%); the sign is right in 1, 1 and 1 of 1 (mark 100%). That misses.", "Undoped oxides' soft modes at room temperature, in r²SCAN+rVV10, PBEsol and the LDA: 11 values are off by a mean 17%, 27% and 15%, or with signs −14%, −27% and −9% (mark 15%). That misses.", "Lattice constants from rutile to RuO₂, IrO₂ and SnO₂, in r²SCAN+rVV10, PBEsol and the LDA: 6 changes are off by 10%, 17% and 16% of their mean size (mark 20%); the sign is right in 6, 6 and 6 of 6 (mark 100%). That passes.", "Undoped oxides' lattice constants at room temperature, in r²SCAN+rVV10, PBEsol and the LDA: 12 values are off by a mean 0.2%, 0.3% and 1.2%, or with signs −0.2%, −0.3% and −1.2% (mark 0.5%). That passes.", "Undoped oxides' optical permittivity, which for the first method is PBEsol's on its structure, in r²SCAN+rVV10, PBEsol and the LDA: 7 values are off by a mean 15%, 16% and 15%, or with signs 15%, 16% and 15% (mark 10%). That misses.", "Undoped oxides' gaps, mostly optical ones, in HSE06, the dielectric-dependent hybrid, r²SCAN+rVV10, PBEsol and the LDA: 18 values are off by a mean 8%, 6%, 29%, 42% and 40%, or with signs −2.6%, 3.0%, −29%, −42% and −40% (mark 10%); 11 changes are off by 38%, 20%, 38%, 48% and 43% of their mean size (mark 50%); the sign is right in 10, 11, 10, 9 and 10 of 11 (mark 80%). That passes.", "Undoped rutile TiO₂ is much too soft here. Its permittivity in r²SCAN+rVV10 is about 270 along a and 440 along c, against a measured 90 and 167 at room temperature, and 115 and 251 at 4 K (Samara and Peercy). So it probably turns polar too readily with strain or dopants. In PBEsol even the stress-free crystal distorts, by its vibration at (½, ½, ¼), which the real one doesn't.", "A ferroelectric cell's permittivity is that of one frozen domain. So a dopant or strain that makes it more polar can lower it here, and yet raise it at room temperature, by bringing the Curie point nearer. No such permittivity has a check against measurements.", "A finer k-mesh moved a soft mode's force constant by up to 0.1 eV/Å² in rutile, anatase and SrTiO₃, which is about 3% of a permittivity of 100, and 30% of one of 1,000. Equivalent axes can differ by as much. Four cases were repeated whole on finer meshes, which moved their gaps by under 1%.", "In the first 63 repeats in Quantum ESPRESSO, with other potentials, PBEsol's 1/ε differed by a median 3%. Soft crystals differed more: KTaO₃'s permittivity was about 330 here and 2,500 there, and BaO's 109 and 75.", "The learned potential slightly favours polar forms. Of the first 135 cells that were searched again from another seed, two ended lower, by 1 and 4 meV per formula unit. "], "doubts": ["Some of these results are doubtful; see the notes after them."], "static_permittivity_normal_to_the_film": {"r²SCAN+rVV10": 494, "LDA": 406}, "static_permittivity_along_a_b_c": {"r²SCAN+rVV10": [300, 300, 494], "LDA": [229, 229, 406]}, "mean_static_permittivity": {"r²SCAN+rVV10": 365, "LDA": 288}, "optical_permittivity_along_a_b_c": {"LDA": [7.38, 7.38, 8.91]}, "normal to the film": {"static_permittivity's_numerical_range": {"r²SCAN+rVV10": [452, 550], "LDA": [378, 439]}, "permittivity_between_fields_of_±1_MV_per_cm": {"r²SCAN+rVV10": 335, "LDA": 298}, "polarisation_gained_in_each_field_uC_per_cm2": {"r²SCAN+rVV10": [29.57, 29.57], "LDA": [26.33, 26.33]}, "energy_stored_in_each_field_J_per_cm3": {"r²SCAN+rVV10": [11.95, 11.95], "LDA": [11.36, 11.36]}}, "soft_mode_along_a_b_c_per_cm": {"r²SCAN+rVV10": [103, 103, 100], "LDA": [119, 119, 112]}, "its_share_of_the_ions'_permittivity": {"r²SCAN+rVV10": [0.5, 0.5, 1.0], "LDA": [0.98, 0.98, 1.0]}, "gap_eV": {"r²SCAN+rVV10": 2.22, "LDA": 1.84, "HSE06": 3.4, "dielectric-dependent hybrid": 3.02}, "dielectric-dependent_hybrid's_share_of_exact_exchange": 0.128, "space_group": {"r²SCAN+rVV10": "I2_12_12_1", "PBEsol": "I2_12_12_1", "LDA": "P4_2/mnm"}, "a_b_c_A": {"r²SCAN+rVV10": [4.607, 4.607, 2.942], "LDA": [4.574, 4.574, 2.91]}, "angles_deg": {"r²SCAN+rVV10": [90.0, 90.0, 90.0], "LDA": [90.0, 90.0, 90.0]}, "volume_per_formula_unit_A3": {"r²SCAN+rVV10": 31.21, "LDA": 30.44}, "mean_polar_shift_of_Ti_along_a_b_c_A": {"r²SCAN+rVV10": [0.0, 0.0, 0.0], "LDA": [0.0, 0.0, 0.0]}, "as_a_film": {"normal_along_a_b_c": [0.0, 0.0, 1.0], "mean_stress_in_the_plane_GPa": {"r²SCAN+rVV10": 1.9, "LDA": 2.0}, "energy_over_the_stress-free_cell_meV_per_formula_unit": {"r²SCAN+rVV10": 2.1, "LDA": 2.0}}, "what_explains_them_in_r²SCAN+rVV10": {"by_element": {"Ti": {"mean_bond_A": 1.957, "shortest_bond_A": 1.928, "coordination": 6.0, "largest_shift_A": 0.03}, "O": {"largest_shift_A": 0.0}}, "framework's_bonds": {"ideal": 48, "lost": 0, "new": 0}, "valence_edge": {"over_the_mean_potential_at_the_oxygen_cores_eV": 122.76, "elements'_shares": {"O": 0.96}}, "conduction_edge": {"over_the_mean_potential_at_the_oxygen_cores_eV": 124.98, "elements'_shares": {"Ti": 0.96}}}, "changes": {"from": "rutile TiO₂, as a (001) film at 0% biaxial strain", "1000 over the static permittivity normal to the film": {"r²SCAN+rVV10": -0.3, "LDA": -0.5, "methods_agree_on_the_sign": "no"}, "1000 over the mean static permittivity": {"r²SCAN+rVV10": -0.4, "LDA": -0.6, "methods_agree_on_the_sign": "no"}, "the permittivity between fields of ±1 MV/cm normal to the film": {"r²SCAN+rVV10": 31.0, "LDA": 26.0, "methods_agree_on_the_sign": "yes"}, "the gap, in eV": {"r²SCAN+rVV10": 0.01, "LDA": 0.0, "HSE06": 0.0, "dielectric-dependent hybrid": 0.02, "methods_agree_on_the_sign": "too close to tell"}}, "wholly_in_r²SCAN+rVV10": {"method": "The same structure and force constants, with r²SCAN+rVV10's own optical permittivity and Born charges, from finite fields on a k-mesh of their own. In tests in PBEsol, such meshes made the optical permittivity 2 to 3% too low.", "static_permittivity_along_a_b_c": [285, 285, 470], "optical_permittivity_along_a_b_c": [6.3, 6.3, 7.64]}, "r²SCAN+rVV10_structure": {"cell_A": [[4.607, 4.607, 0.0], [4.607, -4.607, 0.0], [-4.607, 0.0, -5.883]], "fractional_positions": {"Ti": "0.3719 0.8717 0.7500; 0.1281 0.6217 0.2500; 0.8781 0.3783 0.7500; 0.2500 0.2456 0.5000; 0.6219 0.1283 0.2500; 0.9953 0.0000 0.0000; 0.7500 0.7544 0.5000; 0.5047 0.5000 0.0000", "O": "0.3751 0.1795 0.7502; 0.3749 0.5702 0.7499; 0.0545 0.7499 0.4998; 0.4455 0.7501 0.5002; 0.1251 0.3203 0.2501; 0.1249 0.9294 0.2498; 0.1956 0.5000 0.0000; 0.8751 0.0706 0.7502; 0.8750 0.6797 0.7499; 0.5547 0.2501 0.5002; 0.9453 0.2499 0.4998; 0.6250 0.4298 0.2501; 0.3044 0.0000 0.0000; 0.6952 0.0000 0.0000; 0.6249 0.8205 0.2498; 0.8048 0.5000 0.0000"}}, "notes_on_the_results": {"doubts": ["In r²SCAN+rVV10 and PBEsol a vibration is so flat that the space group, and the directions of any tilts or polarisation, aren't settled."]}, "run_times": ["a search with the learned potential PET-MAD, 2 runs (24 atoms): 63 to 92 s each on 16 vCPUs (AMD EPYC).", "PBEsol relaxation in VASP, 8 runs (24 atoms): 254 to 638 s each on 16 vCPUs (AMD EPYC, Intel Xeon).", "PBEsol forces on displaced atoms in VASP, 15 runs (24 atoms): 424 to 1,504 s each on 16 vCPUs (AMD EPYC, Intel Xeon).", "r²SCAN+rVV10 relaxation in VASP, 3 runs (24 atoms): 949 to 1,492 s each on 16 vCPUs (AMD EPYC).", "PBEsol permittivity and Born charges by perturbation theory in VASP, 3 runs (24 atoms): 1,046 to 1,226 s each on 16 vCPUs (AMD EPYC, Intel Xeon).", "r²SCAN+rVV10 forces on displaced atoms in VASP, 9 runs (24 atoms): 643 to 1,305 s each on 16 vCPUs (AMD EPYC, Intel Xeon).", "r²SCAN+rVV10 relaxation under constant forces in VASP, 4 runs (24 atoms): 809 to 1,898 s each on 16 vCPUs (AMD EPYC, Intel Xeon).", "r²SCAN+rVV10 levels on a fine mesh in VASP (24 atoms): 430 s on 16 vCPUs (AMD EPYC).", "PBEsol relaxation under constant forces in VASP (24 atoms): 1,133 s on 16 vCPUs (Intel Xeon).", "PBEsol levels on a fine mesh in VASP, 3 runs (24 atoms): 184 to 319 s each on 16 vCPUs (AMD EPYC).", "LDA relaxation in VASP, 2 runs (24 atoms): 518 to 877 s each on 16 vCPUs (AMD EPYC).", "LDA forces on displaced atoms in VASP, 2 runs (24 atoms): 286 to 449 s each on 16 vCPUs (AMD EPYC, Intel Xeon).", "LDA permittivity and Born charges by perturbation theory in VASP (24 atoms): 834 s on 16 vCPUs (Intel Xeon).", "LDA relaxation under constant forces in VASP (24 atoms): 230 s on 16 vCPUs (Intel Xeon).", "LDA levels on a fine mesh in VASP (24 atoms): 176 s on 16 vCPUs (AMD EPYC).", "HSE06 single point in VASP, 2 runs (24 atoms): 667 to 750 s each on 32 vCPUs (AMD EPYC).", "dielectric-dependent hybrid single point in VASP (24 atoms): 529 s on 32 vCPUs (AMD EPYC).", "r²SCAN+rVV10 permittivity and Born charges in finite fields in VASP (24 atoms): 1,259 s on 32 vCPUs (AMD EPYC)."]}